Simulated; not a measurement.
{"formula": "InGaPaCl6", "space_group": "P-31c", "property": "band gap", "method": {"name": "HSE06, without phonons or spin–orbit coupling", "program": "dft", "known_error": "We have no test on such magnets, and in our tests on four magnetic dioxides of actinides HSE06 missed the measured gap by 0.3 eV on average."}, "notes": ["The least direct gap is taken within one spin.", "Spin–orbit coupling, which is left out, splits a partly filled f shell, and may change this gap markedly.", "The remaining notes are on the crystal's structure and ground state.", "Few compounds of Pa have been made, so a missing competing phase is likelier than usual.", "A partly filled 5f shell has several states in r²SCAN, and a calculation can end in one that is up to 0.1 eV per atom above the lowest, with another gap and another ranking of the magnetic orders.", "r²SCAN puts the filled 5f levels of protactinium too high and the empty ones too low, so the real gap may be much wider than r²SCAN's, as it was by 1.5 to 2 eV in our tests of three dioxides.", "r²SCAN+rVV10 can choose the wrong magnetic order, or give one to a crystal that really has none."], "caution": "The crystal's structure or ground state is in some doubt; see the notes after the results.", "structure": {"cell": {"a": 7.465, "c": 12.131}, "sites": [["In", "2b", 0, 0, 0], ["Ga", "2c", "1/3", "2/3", 0.25], ["Pa", "2d", "2/3", "1/3", 0.25], ["Cl", "12i", 0.0319, 0.3796, 0.6275]], "relaxed_in": "r²SCAN+rVV10", "starting_structure": "a calculated one from the Alexandria database"}, "values": {"band_gap_eV": 3.37, "gap_type": "indirect, but nearly direct", "valence_top_at": "Γ", "conduction_bottom_at": "M", "least_direct_gap_eV": 3.38, "least_direct_gap_at": "M", "band_gap_with_spin_orbit_eV": null}, "ground_state": {"method": "r²SCAN+rVV10", "program": "dft", "energy_above_hull_meV_per_atom": 77, "band_gap_eV": 1.29, "band_gap_with_spin_orbit_eV": 1.02, "magnetic_order": "ferromagnetic", "kind_of_order_is_decided_in_this_method": false}, "notes_on_the_results": {"notes": ["Both edges belong to the majority spin.", "HSE06 with spin–orbit coupling isn't set up here for magnets. The change that the coupling makes in r²SCAN+rVV10 would leave a gap of 3.10 eV, but what it does to this partly filled shell there needn't hold in HSE06.", "The remaining notes are on the crystal's structure and ground state.", "The ground state's moments on protactinium are the spins alone, without the orbital moments that spin–orbit coupling brings. The real moments on protactinium, and their order, may be quite different, or they may vanish.", "The magnetic order is undecided, since the lowest states are too close to rank with confidence. The spins lie 7.4 Å or more apart and hardly couple, so they would be paramagnetic at all but the lowest temperatures."]}, "run_times": {"this_property": ["HSE06 single point with band energies (18 atoms, 18 k-points, bands at 2 k-points, spin-polarised): 4.8 min on 16 vCPUs (Intel Xeon).", "HSE06 single point with band energies (18 atoms, 18 k-points, bands at 2 k-points, spin-polarised): 2.4 min on 32 vCPUs (Intel Xeon).", "PBEsol+U single point, 2 runs (18 atoms, 2×2×2 k-mesh, spin-polarised): 29 to 30 s each on 4 vCPUs (Intel Xeon).", "PBEsol+U search for the lowest filling of the orbitals (18 atoms, 2×2×2 k-mesh, spin-polarised, light settings): 23 s on 4 vCPUs (Intel Xeon).", "Together these used 2.7 vCPU-hours."]}}